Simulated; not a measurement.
{"formula": "La2ScIn", "space_group": "I4/mmm", "property": "plasma frequency and Fermi velocity", "method": {"name": "r²SCAN", "program": "The DFT code and BoltzTraP2 26.3.1", "known_error": "In our tests on 28 metals, its plasma frequencies missed the measured ones by 13% in the median and were mostly too high, most of all in the magnets Fe and FeSn, at 1.7 and 2.6 times the measured."}, "notes": ["BoltzTraP2 interpolated the bands from 1221 irreducible k-points. The sums over the Fermi surface are at 300 K, without spin–orbit coupling. The plasma frequency is Drude's, unscreened. All electrons are taken to have one mean free path λ, which isn't calculated. Correlations that make electrons heavier are left out."], "structure": {"cell": {"a": 4.794, "c": 10.277}, "sites": [["La", "4d", 0, 0.5, 0.25], ["Sc", "2a", 0, 0, 0], ["In", "2b", 0, 0, 0.5]], "relaxed_in": "r²SCAN", "starting_structure": "a calculated one from the Alexandria database"}, "values": {"plasma_frequency_eV": 3.28, "rms_fermi_velocity_1e5_m_per_s": 3.57, "resistivity_times_mean_free_path_1e-16_ohm_m2": 17.4, "lowest_plasma_frequency_eV": 3.2, "highest_plasma_frequency_eV": 3.32, "resistivity_times_mean_free_path_along_best_axis_1e-16_ohm_m2": 16.7, "resistivity_times_mean_free_path_along_worst_axis_1e-16_ohm_m2": 19.0}, "ground_state": {"method": "r²SCAN", "program": "dft", "energy_above_hull_meV_per_atom": 79, "magnetic_order": "none"}, "notes_on_the_results": {"notes": ["The plasma frequency is 3.32 eV in the ab plane and 3.20 along c, with a root mean square of 3.28. On their own k-mesh, these sums have 0.95 states per eV and atom at the Fermi level.", "The resistivity times λ is 16.7 × 10⁻¹⁶ Ω m² in the ab plane and 19.0 along c, with a harmonic mean of 17.4."]}, "run_times": {"this_property": ["r²SCAN single point with band energies, 6 runs (4 atoms, 400 k-points): from 16 s (bands at 66 k-points) to 41 s (bands at 320 k-points) on 4 vCPUs (Intel Xeon), summing to 2.7 min.", "r²SCAN single point with band energies (4 atoms, 400 k-points, bands at 1,221 k-points): 8 s on 16 vCPUs (AMD EPYC).", "BoltzTraP2, band interpolation and Boltzmann transport, 4 runs (4 atoms, 4 bands): from 3 s (66 irreducible k-points) to 15 s (1,221 irreducible k-points) on 4 vCPUs (AMD EPYC), summing to 26 s.", "Together these used 15 vCPU-minutes."]}}